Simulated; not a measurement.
{"formula": "Pr4O4Se3", "space_group": "Amm2", "property": "piezoelectric response", "method": {"name": "r²SCAN, from the Berry phases and stresses of strained cells, the Born charges and the vibrations at Γ, at 0 K", "program": "our DFT code", "known_error": "In our tests of r²SCAN on three crystals like wurtzite, d₃₃ was 2 to 20% from the measured one, and a soft crystal's coefficients, or those whose electrons' and atoms' parts largely cancel, can be much further off; none of those tests used our PAW files with 4f in the core."}, "notes": ["The coefficients are the independent ones of one domain, in Voigt's notation, with x along a and y in the plane of a and b. e is for a held strain, and d for a free crystal. Both change sign in the inverted crystal.", "The remaining notes are on the crystal's structure and ground state.", "Pr is calculated as trivalent, with its 4f electrons held in the core, so their moment and levels are left out. Its PAW file is pslibrary's, regenerated with an added f projector that was set by agreement with VASP.", "Pr's filled 4f level can really lie above the anions' bands, and narrow the gap greatly.", "The gap in r²SCAN is typically 20 to 30% too narrow, by our tests."], "caution": "Some of these results are doubtful; see the notes after them.", "values": {"largest_longitudinal_e_C_per_m2": 1.03, "largest_longitudinal_d_pC_per_N": null, "largest_shear_d_pC_per_N": null, "size_of_hydrostatic_d_pC_per_N": 0.6, "largest_longitudinal_g_mV_m_per_N": 171, "largest_thickness_coupling_k2_percent": 4.1, "largest_shear_thickness_coupling_k2_percent": 35.9, "largest_clamped_film_e31f_C_per_m2": 2.29, "largest_harvesting_figure_GPa": 16.1, "e_C_per_m2": {"e15": 1.24, "e24": -0.02, "e31": 0.19, "e32": -0.08, "e33": 0.02}, "d_pC_per_N": null, "elastic_constants_GPa": {"C11": 160, "C12": 48.8, "C13": 48.8, "C22": 179, "C23": 60.3, "C33": 125, "C44": 47.5, "C55": 9.3, "C66": 49.5}}, "structure": {"cell": {"a": 8.551, "b": 4.058, "c": 13.087}, "sites": [["Pr", "2a", 0, 0, 0], ["Pr", "2b", 0.5, 0, 0.0171], ["Pr", "4c", 0.2366, 0, 0.6838], ["O", "2a", 0, 0, 0.5878], ["O", "2b", 0.5, 0, 0.6154], ["O", "4c", 0.2438, 0, 0.0878], ["Se", "2a", 0, 0, 0.3116], ["Se", "4c", 0.3549, 0, 0.3556]], "relaxed_in": "r²SCAN", "starting_structure": "a measured one from the Crystallography Open Database"}, "ground_state": {"method": "r²SCAN", "program": "our DFT code", "energy_above_hull_meV_per_atom": 0, "magnetic_order_without_4f_moments": "none"}, "notes_on_the_results": {"notes": ["Strain coefficients, for a free crystal, as calculated but too unsure to count: d₁₅ = 133, d₂₄ = −0.4, d₃₁ = 1.4, d₃₂ = −0.8 and d₃₃ = 0.0 pC/N.", "The longitudinal e is largest in size along (x, y, z) = (0.81, 0.00, 0.58), at +1.03 C/m². Of that, +0.06 comes from the electrons with the atoms held, and +0.97 from the atoms' shifts, to which the vibration at 47 cm⁻¹ (70% Se and 26% Pr, by kinetic energy) gives +0.93.", "A plate's most nearly longitudinal thickness vibration has a coupling k² of up to 4.1%, with the plate's normal along (x, y, z) = (0.70, 0.00, 0.72). Along it, the static permittivity with the cell held is 22.1, and the stiffness against stretching is 104 GPa. A shear thickness vibration's k² is up to 35.9%, with the normal along a. Its motion is along (x, y, z) = (0.00, 0.00, 1.00), with an e of 1.24 C/m² in size and a stiffness at zero field of 9.3 GPa. The static permittivity along that normal is 33.1.", "In a film that its substrate holds in the plane, the transverse coefficient e₃₁,f, which is the charge on its faces for a stretch in the plane, is up to 2.29 C/m² in size, with the film's normal along (x, y, z) = (0.95, 0.13, 0.29). With that normal, e₃₁,f is −2.29 C/m² for a stretch along (x, y, z) = (−0.32, 0.25, 0.92), against −0.73 for one across that. Of the −2.29, −0.15 comes from the electrons with the atoms held, and −2.14 from the atoms' shifts, to which the vibration at 47 cm⁻¹ (70% Se and 26% Pr, by kinetic energy) gives −2.22. The harvesting figure e₃₁,f²/ε is up to 16.1 GPa, with the normal along (x, y, z) = (0.92, 0.13, 0.37), where e₃₁,f is 2.23 C/m² in size and the film's relative permittivity is 34.9.", "The strain coefficients d are too unsure to count one by one, since together they would change by more than a quarter with C₁₁, C₂₂, … C₆₆ each 1 GPa stiffer and the vibrations stiffer by their likely error. Most of that change comes from the vibrations, the lowest of which is at 47 cm⁻¹. So stiffened, the largest longitudinal d would be 37.5 pC/N and the largest shear coefficient would be 96.1 pC/N. A plate's largest voltage coefficient g is less sensitive, and is 171 mV m/N in size, with the field along (x, y, z) = (0.67, 0.00, 0.75). The hydrostatic coefficient, which is the polarisation that an equal pressure on all sides gives, is less sensitive, and is 0.6 pC/N in size. For a field along the polar axis, in whichever sense gives the larger result, the least of the three principal strain coefficients is −0.8 pC/N. That is no further from zero than its error of 0.8 pC/N, so its sign isn't settled.", "Those oversensitive figures came out as follows: the largest longitudinal d 51.7 pC/N and the largest shear coefficient 132.9 pC/N."]}, "run_times": {"this_property": ["Our DFT code, r²SCAN DFPT Γ-point phonons, permittivity and Born charges with their ground state (11 atoms, 80 k-points, 2,080-point k-mesh for the field's response in a reduced basis, 7,056-point k-mesh for the sum of the electric susceptibility): 14 min on 16 vCPUs (AMD EPYC).", "Our DFT code, r²SCAN single point with Berry-phase polarisation (11 atoms, 256 k-points): 52 s on 4 vCPUs (AMD EPYC).", "Our DFT code, r²SCAN single point with Berry-phase polarisation, 6 runs (11 atoms, 256 k-points): 16 to 25 s each on 16 vCPUs (AMD EPYC), summing to 2.0 min.", "Together these used 4.3 vCPU-hours."]}}